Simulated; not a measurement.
{"formula": "ZnP2", "space_group": "P2_1/c", "property": "lattice thermal conductivity", "of": {"temperature_K": 300}, "method": {"name": "the phonons' Boltzmann equation with three-phonon, four-phonon and isotope scattering, and wave-like tunnelling between branches, on forces from r²SCAN", "program": "The DFT code, phono3py 4.13 and FourPhonon 1.3, with our own scripts for the force constants", "known_error": "In our test of r²SCAN near 300 K on 44 crystals that are bonded in three dimensions, it lay typically 13% above single crystals' measured values and 50% above polycrystals', and one in ten was off by a factor of 2."}, "notes": ["The conductivity is a mean over directions, for the perfect lattice as it is at 0 K, whether or not that survives to this temperature.", "The force constants were fitted to the forces in 70 randomly displaced supercells, with Born charges found by perturbation theory with r²SCAN.", "The strongest bonds set the cubic forces' share, which says little of a loosely held atom.", "The carriers' medians are weighted by the heat that each mode carries, and that of the free path needn't be the product of the other two. These medians follow whichever modes still carry the heat, so more scattering can raise them.", "Branches are counted from the lowest at each wavevector.", "The phonons' mesh has 245 wavevectors, and a listed mode's share of the heat is that of all its equivalent wavevectors together. The modes nearest Γ also stand for the longer waves that the mesh misses, so their shares, and those of the lowest frequencies, depend on the mesh.", "Tunnelling between branches is in the conductivity, and is left out of the shares of the heat and of the medians. Tunnelling isn't calculated again for any figure in grains, with one isotope or without four-phonon scattering.", "The grains' walls are taken to scatter every phonon.", "Wavevectors q are in the reciprocal axes of the conventional cell."], "structure": {"cell": {"a": 8.811, "b": 7.264, "c": 7.533, "beta": 102.34}, "sites": [["Zn", "4e", 0.082, 0.2471, 0.3945], ["Zn", "4e", 0.3923, 0.5962, 0.2243], ["P", "4e", 0.0766, 0.744, 0.8948], ["P", "4e", 0.2351, 0.5191, 0.44], ["P", "4e", 0.242, 0.5157, 0.9282], ["P", "4e", 0.3756, 0.573, 0.7165]], "relaxed_in": "r²SCAN", "starting_structure": "a calculated one from the Materials Project"}, "values": {"conductivity_W_per_m_K": 18, "conductivity_by_axis_W_per_m_K": {"a": 18, "b": 17, "c": 20}, "isotopically_pure_conductivity_W_per_m_K": 19, "conductivity_in_100_nm_grains_W_per_m_K": 5.3, "lattice_thermal_diffusivity_mm2_per_s": 10, "isochoric_heat_capacity_MJ_per_m3_K": 1.81, "heat_carriers": {"median_free_path_nm": 350, "median_speed_km_per_s": 3.1, "median_lifetime_ps": 98, "percent_of_heat_capacity_that_carries_half_the_heat": 0.41}, "frequency_below_which_heat_is_carried_cm-1": {"50%": 47, "90%": 84}, "percent_of_heat_by_frequency_cm-1": {"0 to 20": 8, "20 to 40": 32, "40 to 60": 30, "60 to 80": 18, "80 to 100": 5, "100 to 120": 2, "120 to 140": 1, "over 140": 4}, "percent_of_heat_by_branch": {"1": 38, "2": 30, "3": 21, "4": 2, "5": 1, "6": 1, "7 to 72": 7}, "modes_that_carry_the_most_heat": [{"branch": 1, "at": "q = (0, 1/7, 0)", "equivalent_wavevectors": 2, "frequency_cm-1": 20, "speed_km_per_s": 2.9, "lifetime_ps": 850, "percent_of_heat": 5.0}, {"branch": 2, "at": "q = (0, 0, 1/7)", "equivalent_wavevectors": 2, "frequency_cm-1": 25, "speed_km_per_s": 3.9, "lifetime_ps": 370, "percent_of_heat": 3.6}, {"branch": 1, "at": "q = (0, 0, 1/7)", "equivalent_wavevectors": 2, "frequency_cm-1": 20, "speed_km_per_s": 3.0, "lifetime_ps": 550, "percent_of_heat": 3.4}, {"branch": 3, "at": "q = (1/5, 0, 0)", "equivalent_wavevectors": 2, "frequency_cm-1": 46, "speed_km_per_s": 5.8, "lifetime_ps": 110, "percent_of_heat": 3.1}, {"branch": 2, "at": "q = (1/5, 1/7, 0)", "equivalent_wavevectors": 4, "frequency_cm-1": 34, "speed_km_per_s": 3.1, "lifetime_ps": 250, "percent_of_heat": 3.1}, {"branch": 1, "at": "q = (1/5, 0, 0)", "equivalent_wavevectors": 2, "frequency_cm-1": 29, "speed_km_per_s": 3.5, "lifetime_ps": 280, "percent_of_heat": 2.9}, {"branch": 3, "at": "q = (0, 0, 1/7)", "equivalent_wavevectors": 2, "frequency_cm-1": 41, "speed_km_per_s": 6.2, "lifetime_ps": 110, "percent_of_heat": 2.8}, {"branch": 3, "at": "q = (0, 1/7, 1/7)", "equivalent_wavevectors": 4, "frequency_cm-1": 52, "speed_km_per_s": 5.4, "lifetime_ps": 80, "percent_of_heat": 2.8}], "heat_capacity_weighted_anharmonic_linewidth_percent_of_frequency": 0.86, "cubic_forces_at_classical_thermal_displacements_percent_of_harmonic": 15, "four_phonon_percent_of_heat_carrying_phonons_scattering": 6, "tunnelling_percent_of_conductivity": 1}, "measured": ["Measured on ZnP2 (P41212): thermal conductivity 14 W/(m K) (single crystal, 300 K)."], "ground_state": {"method": "r²SCAN", "program": "dft", "energy_above_hull_meV_per_atom": 0, "magnetic_order": "none"}, "notes_on_the_results": {"notes": ["The conductivity would be 6% higher without four-phonon scattering, and 1% lower in the relaxation-time approximation.", "Our own correction for the longest sound waves, which phono3py's mesh samples poorly, gives 20% of the conductivity.", "A separate calculation of its harmonic spectrum, by frozen waves, found no imaginary mode at its own wavevectors.", "The remaining notes are on the crystal's structure and ground state.", "At its size, the gap in r²SCAN is typically 20 to 40% too narrow, by our tests, and can be under half the real one."]}, "run_times": {"this_property": ["Drawing of randomly displaced supercells: 4 s on 4 vCPUs (Intel Xeon).", "r²SCAN single point, 74 runs: from 8 s (72 atoms, 4 k-points) to 54 s (120 atoms, 9 k-points) on 16 vCPUs, summing to 22 min.", "r²SCAN DFPT permittivity and Born charges with their ground state (24 atoms, 54 k-points, 250-point k-mesh for the density and further k-points of its own for the field's response): 6.0 min on 16 vCPUs (AMD EPYC).", "phono3py and FourPhonon, phonon Boltzmann transport with three-phonon scattering and randomly sampled four-phonon processes, after a fit of force constants to given forces (24 atoms, 245 three-phonon q-points): 6.8 min on 16 vCPUs (AMD EPYC).", "Together these used 9.2 vCPU-hours."]}}